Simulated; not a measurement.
{"material": "amorphous Hf₅₀Mg₅₀ oxide", "nominal_atomic_percent": {"Hf": 20.0, "Mg": 20.0, "O": 60.0}, "how_its_cells_were_made": "The learned potential PET-MAD-S 1.6 cooled 6 melts of about 100 atoms (starting temperature 3900 to 4300 K) at 87 to 270 K/ps, with its pressure corrected to DFT's, to 45% of their starting temperature, and then to 300 K in a few ps. VASP, in r²SCAN+rVV10 without spin, then relaxed each glass's atoms and volume at 0 K. Springs kept the hot anions from pairing. So fast a quench leaves more disorder than a real glass has, and the composition may really crystallise or unmix.", "cell": "Number 3 of 6. One cell's values scatter about the glass's.", "atoms_in_the_cell": {"Hf": 20, "Mg": 20, "O": 60}, "structure": {"method": "A learned potential's quench, last relaxed in r²SCAN+rVV10 by our DFT code.", "cubic_cell_side_angstrom": 10.74, "positions_angstrom": {"Hf": [[1.69, 5.45, 6.71], [9.82, 6.86, 1.06], [0.24, 4.69, 3.81], [8.16, 10.46, 1.68], [3.9, 2.07, 7.85], [4.88, 8.37, 2.15], [3.61, 3.25, 1.68], [5.32, 7.15, 9.48], [2.0, 8.26, 9.4], [6.74, 5.2, 1.06], [1.31, 0.15, 5.84], [9.5, 10.02, 7.45], [6.37, 4.32, 7.97], [6.09, 3.39, 4.46], [9.23, 6.37, 6.33], [2.02, 5.98, 1.05], [0.28, 1.11, 2.54], [9.46, 4.71, 9.46], [3.25, 8.42, 6.61], [5.61, 6.42, 5.59]], "Mg": [[5.96, 1.7, 10.14], [8.47, 2.8, 1.87], [8.54, 0.4, 4.72], [2.79, 2.57, 4.72], [4.93, 0.62, 2.36], [6.79, 1.41, 7.0], [0.23, 9.63, 0.52], [8.65, 8.48, 9.52], [3.19, 5.79, 3.88], [1.21, 0.16, 8.92], [0.97, 2.85, 8.26], [2.11, 8.95, 3.12], [7.74, 7.62, 3.39], [2.9, 0.8, 0.22], [6.8, 9.07, 5.21], [0.69, 3.29, 0.59], [8.98, 1.46, 9.89], [3.58, 4.64, 9.46], [6.04, 9.66, 7.94], [8.58, 3.45, 6.33]], "O": [[4.0, 8.56, 8.67], [5.02, 3.28, 9.17], [2.71, 3.97, 7.78], [5.3, 2.85, 6.53], [2.39, 9.35, 5.02], [0.6, 9.91, 2.48], [9.08, 8.81, 0.86], [9.22, 8.04, 7.41], [1.86, 4.28, 5.03], [0.32, 6.31, 2.63], [8.34, 5.22, 7.77], [5.71, 7.18, 0.77], [3.09, 7.23, 2.45], [6.18, 9.95, 1.71], [7.76, 2.75, 8.12], [5.39, 0.73, 8.36], [2.1, 9.95, 10.44], [4.84, 4.65, 1.22], [8.15, 6.34, 2.08], [2.42, 1.66, 9.19], [1.93, 7.16, 7.7], [10.42, 3.31, 2.4], [7.51, 1.37, 0.59], [10.08, 0.67, 0.66], [0.1, 4.72, 7.75], [4.54, 1.65, 0.76], [2.3, 4.57, 2.62], [2.47, 4.09, 0.16], [9.42, 4.54, 5.02], [0.16, 1.04, 7.51], [7.66, 7.18, 5.31], [5.74, 7.76, 3.8], [8.24, 4.06, 0.26], [3.4, 6.63, 5.63], [3.2, 6.56, 10.16], [10.15, 10.32, 5.51], [4.93, 5.06, 4.26], [6.36, 5.39, 9.76], [2.0, 9.77, 7.53], [6.97, 3.77, 2.7], [4.43, 2.34, 3.52], [7.92, 9.56, 3.61], [1.18, 1.5, 4.3], [8.36, 10.59, 8.95], [5.28, 8.57, 6.32], [3.65, 9.93, 2.38], [7.56, 2.11, 5.24], [8.97, 1.13, 2.95], [5.19, 6.03, 7.61], [6.75, 8.34, 9.11], [6.82, 4.74, 5.89], [0.32, 6.4, 5.48], [10.71, 9.3, 9.16], [0.17, 5.22, 0.23], [2.87, 1.44, 6.28], [7.52, 10.37, 6.46], [0.96, 7.68, 0.41], [9.04, 6.62, 10.0], [10.39, 2.88, 9.71], [1.88, 1.89, 1.5]]}}, "density": {"method": "The volume that VASP's r²SCAN+rVV10 gave after the learned potential's quench.", "known_error": "It was 4% from the measured density (root mean square) in 45 oxide glasses and dense films.", "g_per_cm3": 6.72}, "thermal_conductivity": {"method": "Calculated by the harmonic theory of Allen and Feldman, in r²SCAN+rVV10 without spin, by our plane-wave PAW DFT code. That relaxed the cell's atoms again at its volume, to 0.003 eV/Å, and found its force constants by perturbation theory, at 500 eV and Γ. They were interpolated to 4×4×4 wavevectors, with the long-ranged forces of the Born charges. A mode's diffusivity sums its couplings to the others by the heat flux, and we gave that sum's delta function a Gaussian's standard deviation of 1.2 meV, which is four spacings of the lower half of the modes. The modes have Bose–Einstein statistics, and the structure is frozen at every temperature. Anharmonicity, the long free paths of sound waves, any electrons' heat and a film's interfaces are left out.", "known_error": "It usually reads low, and it failed its check on films. For about 55 bulk oxide glasses at room temperature, it gave a median 0.8 of the measured value, and 0.65 to 1.1 for eight in ten. About a quarter of those were measured as diffusivities, which we multiplied by our own heat capacities. For 19 oxide and nitride films the median was 0.8 too, but that range was 0.5 to 1.6, and it predicted the changes between one laboratory's films no better than assuming none. In–Zn and In–Ga–Zn oxides read 0.45 to 0.75, and no oxide of Hf or Zr could be checked. Other temperatures are nearly unchecked, and the cold values can be much lower still, as Si₃N₄'s was at 100 K.", "at_300_k_w_per_m_k": 0.847, "along_x_y_and_z_at_300_k_w_per_m_k": [0.863, 0.834, 0.844], "by_temperature_w_per_m_k": {"100 K": 0.397, "150 K": 0.565, "200 K": 0.692, "250 K": 0.783, "300 K": 0.847, "400 K": 0.926, "500 K": 0.969, "600 K": 0.994}}, "dielectric_response": {"method": "Perturbation theory in r²SCAN+rVV10 by our DFT code, on a shifted 2×2×2 mesh, with the ions' part from the harmonic modes at Γ. One soft mode can dominate that part in a cell.", "known_error": "These weren't themselves checked against measurements. In 356 oxide cells both constants were a median 2% above those of a method in VASP, whose static constant erred by about 25% against measured oxides. That one was 1.6 to 1.8 times too high for five of nine films with much La or Zr, and only 0.4 to 0.6 of the four highest measured constants, those of Nb₂O₅, SrTa₂O₆, LaLuO₃ and a bismuth borate.", "electronic_dielectric_constant": 3.63, "static_dielectric_constant": 17.3, "mean_born_charges_e": {"Hf": 4.69, "Mg": 2.06, "O": -2.25}}, "notes_on_the_results": {"remarks": ["2 of the 6 melts showed Bragg peaks at first, and ended amorphous only when cooled again, faster."]}, "run_times": ["r²SCAN+rVV10 relaxation, perturbation theory with a field and Allen–Feldman sums in our DFT code (100 atoms): 914 s on 16 vCPUs (Intel Xeon)."]}